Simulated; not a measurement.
{"formula": "Mg15Hf", "space_group": "P-6m2", "property": "optical response and colour of a metal", "method": {"name": "r²SCAN", "program": "dft", "known_error": "In our tests on 21 metals, its reflectance near 633 nm missed the measured one by 4 percentage points in the median, but by 19 to 28 in copper, TiN and AuAl₂, and in an earlier test by 38 in VN."}, "notes": ["The spectrum is that of independent particles, without local fields or spin–orbit coupling. The free electrons' damping isn't calculated, but taken as 0.1 eV. The transitions between bands are smeared by 0.1 eV, and their lifetimes, which would smooth peaks and dips, are left out.", "A reflectance is a flat surface's at normal incidence, and the colour is that of its mirror reflection in daylight. They and ε are means over polarisations. The film is free-standing and has that mean ε, and the sunlight is AM1.5G. The sphere is far smaller than the wavelength, and a value for a range is a mean over photon energy. The dip is the lowest clear local minimum from 390 to 750 nm, and its place is only rough.", "The lowest plasmon is taken as the first energy at which ε₁ rises through zero with an ε₂ under 2, or under 5 if that zero is sharp. The strongest peak of energy loss can lie far higher. Over 8 eV ε₁ often grazes zero, so the plasmon can be many eV wide, and another zero could have counted. Its energy hasn't been tested against measurement."], "structure": {"cell": {"a": 6.383, "c": 10.16}, "sites": [["Mg", "1a", 0, 0, 0], ["Mg", "2h", "1/3", "2/3", 0.2548], ["Mg", "3j", 0.4994, 0.5006, 0], ["Mg", "3k", 0.5033, 0.4967, 0.5], ["Mg", "6n", 0.8363, 0.1637, 0.2521], ["Hf", "1b", 0, 0, 0.5]], "relaxed_in": "r²SCAN", "starting_structure": "a calculated one from the Alexandria database"}, "values": {"unscreened_plasma_energy_of_free_electrons_eV": 3.97, "least_unscreened_plasma_energy_over_polarisations_eV": 3.22, "polarisation_of_plasmon_and_onset": "across c", "lowest_plasmon_eV": 11.24, "interband_onset_eV": null, "reflectance_percent": {"450 nm": 81, "550 nm": 78, "633 nm": 81, "650 nm": 81}, "permittivity_at_633_nm": {"ε1": -25, "ε2": 17}, "dip_in_reflectance": {"wavelength_nm": 530, "reflectance_percent": 78}, "interband_ε2": {"0.5 eV": 165, "0.75 eV": 125, "1 eV": 74, "1.25 eV": 45, "1.5 eV": 33, "2 eV": 15, "3 eV": 5.8, "5 eV": 1.2}, "plasmonic_quality_−ε1/ε2_at_633_nm": 1.5, "colour_CIELAB": {"L*": 91, "a*": 2, "b*": -1, "C*": 2}, "sunlight_absorbed_by_an_opaque_piece_percent": 19, "daylight_through_a_10_nm_film_percent": 22, "width_of_hyperbolic_range_eV": 0.0, "absorption_of_a_small_sphere_in_water_um2_per_um3": {"400 to 700 nm": 9.2, "700 to 1350 nm": 2.0}, "mean_interband_ε2_from_800_to_2500_nm": 82}, "ground_state": {"method": "r²SCAN", "program": "dft", "energy_above_hull_meV_per_atom": 44, "magnetic_order": "none"}, "notes_on_the_results": {"notes": ["The free electrons' plasma energy is 3.97 eV (4.3 across c and 3.2 along c). The plasmon is given for light polarised across c, where the crystal conducts best. With the transitions between bands, the lowest plasmon lies at 11.24 eV, where that polarisation's ε₁ rises through zero and ε₂, with the free electrons' part, is 0.12.", "For light polarised across c, the ε₂ of the transitions between bands is already over 1 at 0.3 eV, the lowest energy that is looked at, so no onset is given. A clear window, in which it stays under 1 just above the plasmon, is looked for only where the plasmon lies under 5 eV.", "At 633 nm, depending on the polarisation, it reflects 79% across c and 85% along c, a contrast of 6 points.", "The absorption of a small sphere of it in water has no strong, clear peak between 0.5 and 5 eV, but rises to 294 μm² per μm³ by 5 eV. The sphere's plasmon needs ε₁ near −3.5 and a small ε₂.", "From 0.40 eV to 0.77 eV, ε₁ is negative for one polarisation and positive for another. But to count as hyperbolic it has to be larger in size than ε₂ in both, and no such range is 0.05 eV wide. Within that stretch it comes nearest at 0.60 eV, where ε is −78 + 156i across c and 44 + 127i along c."]}, "run_times": {"this_property": ["r²SCAN single point with independent-particle optics (16 atoms, 245 k-points, 200 bands, k·p interpolation between the k-points): 2.4 min on 4 vCPUs (AMD EPYC)."]}}